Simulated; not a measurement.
{"formula": "Be2(BO3)Br", "space_group": "R-3c", "property": "refractive index and optical absorption", "method": {"name": "r²SCAN by independent particles, moved to HSE06's gap, without excitons, local fields, phonons or spin–orbit coupling", "program": "dft", "known_error": "In our tests on 54 crystals with direct gaps over 1.2 eV, it missed the refractive index measured below the gap by 3% on average, while Abbe numbers were about a quarter too high, and absorption near the edge was often only half the measured."}, "notes": ["The onsets share the error of HSE06's gap. In our tests on 19 crystals other than halides to which it gave over 6 eV, HSE06 missed the measured gap, mostly an edge of absorption, by 0.65 eV on average, and was usually too narrow.", "The remaining notes are on the crystal's structure and ground state.", "The gap in r²SCAN is typically 20 to 30% too narrow, by our tests."], "caution": "Some of these results are doubtful; see the notes after them.", "values": {"refractive_index_at_long_wavelengths": 1.65, "electronic_permittivity": 2.71, "refractive_index_at_589_nm": 1.66, "refractive_index_at_589_nm_by_polarisation": {"across c": 1.64, "along c": 1.71}, "birefringence_at_long_wavelengths": 0.072, "birefringence_at_589_nm": 0.078, "abbe_number": 54, "onset_of_direct_absorption_at_1_per_μm_eV": 6.38, "onset_above_band_gap_eV": 0.1, "onset_of_direct_absorption_at_10_per_μm_eV": 7.15, "direct_absorption_at_589_nm_per_μm": 0, "efficiency_of_an_ideal_solar_cell_0.5_μm_thick_by_direct_absorption_percent": 0.0}, "structure": {"cell": {"a": 4.438, "c": 33.021}, "sites": [["Be", "12c", 0, 0, 0.0698], ["B", "6a", 0, 0, 0.25], ["O", "18e", 0.309, 0, 0.25], ["Br", "6b", 0, 0, 0]], "relaxed_in": "r²SCAN", "starting_structure": "a calculated one, made by putting other elements into a structure from the Materials Project or the Crystallography Open Database and relaxing it with the learned potential PET-OMat"}, "ground_state": {"method": "r²SCAN", "program": "dft", "energy_above_hull_meV_per_atom": 0, "magnetic_order": "none"}, "notes_on_the_results": {"notes": ["Every transition is moved up by 0.69 eV, which makes the least direct gap 6.28 eV, as in HSE06. That is also its band gap.", "The transition across r²SCAN's least direct gap, at Γ, is allowed: its Kane energy 2|p|²/m is 1.92 eV, as a mean over polarisations (2.9 across c and 0.00 along c). That is summed over the 2 transitions within about 0.03 eV of the lowest.", "Some polarisation reaches 1 per μm at 6.33 eV, and at 6.99 eV all of them do, a spread of 0.66 eV. By axis, it is first reached at 6.33 eV across c and 6.99 eV along c.", "Up to 13 eV, the mean ε₂, smoothed by 0.1 eV, has peaks of 3.4 at 9.2 eV and 5.0 at 10.0 eV.", "Spin–orbit coupling, which is left out, narrows the least direct gap by 0.17 eV, and may move the onsets by as much."]}, "run_times": {"this_property": ["HSE06 single point with band energies (14 atoms, 49 k-points, bands at 3 k-points): 19 s on 16 vCPUs (Intel Xeon).", "r²SCAN single point with independent-particle optics (14 atoms, 100 k-points, 76 bands, k·p interpolation between the k-points): 20 s on 4 vCPUs (AMD EPYC).", "r²SCAN single point with independent-particle optics (14 atoms, 100 k-points, 1 k-point for the optics, 29 empty bands): 7 s on 4 vCPUs (AMD EPYC).", "Together these used 6.9 vCPU-minutes."]}}